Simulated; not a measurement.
{"formula": "CuSc4N3", "space_group": "P6_3/mmc", "property": "band gap", "method": {"name": "HSE06, without phonons or spin–orbit coupling", "program": "dft", "known_error": "In our tests HSE06 left no gap in two magnets that are measured to have one of about 1 eV or more."}, "notes": ["The calculation keeps the crystal's symmetry, so it could miss a gap that needs orbitals or charges to order, or atoms to pair.", "The remaining notes are on the crystal's structure and ground state.", "r²SCAN can give a metal moments that are too large, or that the real one lacks, and can choose the wrong order."], "caution": "The crystal's structure or ground state is in some doubt; see the notes after the results.", "structure": {"cell": {"a": 3.194, "c": 23.717}, "sites": [["Cu", "2c", "1/3", "2/3", 0.25], ["Sc", "4e", 0, 0, 0.1608], ["Sc", "4f", "1/3", "2/3", 0.0534], ["N", "2a", 0, 0, 0], ["N", "4f", "1/3", "2/3", 0.6112]], "relaxed_in": "r²SCAN", "starting_structure": "a calculated one from the Open Quantum Materials Database"}, "values": {"band_gap_eV": 0.0, "sizes_of_the_largest_moments_within_atomic_spheres_μB": {"Sc": 0.14, "Cu": 0.14}}, "ground_state": {"method": "r²SCAN", "program": "dft", "energy_above_hull_meV_per_atom": 99, "band_gap_eV": 0.0, "magnetic_order": "ferromagnetic", "kind_of_order_is_decided_in_this_method": false}, "notes_on_the_results": {"notes": ["Neither spin has a gap at the Fermi level in HSE06.", "The remaining notes are on the crystal's structure and ground state.", "The magnetic order is undecided, since the lowest states are too close to rank with confidence."]}, "run_times": {"this_property": ["HSE06 single point with band energies (16 atoms, 162 k-points, bands at 10 k-points, spin-polarised): 2.1 min on 16 vCPUs (AMD EPYC).", "PBEsol+U single point (16 atoms, 25 k-points, spin-polarised): 12 s on 4 vCPUs (AMD EPYC).", "HSE06 single point (16 atoms, 162 k-points, spin-polarised): 76 s on 16 vCPUs (AMD EPYC).", "Together these used 55 vCPU-minutes."]}}